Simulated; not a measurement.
{"formula": "AgAu2", "space_group": "I4_1/amd", "property": "relaxed structure and formation energy", "method": {"name": "r²SCAN", "program": "dft", "known_error": "On alloys and other crystals with few anions or none in our tests, it missed measured formation enthalpies by 0.05 eV per atom and volumes by 1.5% on average. Its competing phases and elements may have used any of our builds. Put on one zero, their energies agreed within 0.13 meV per atom in nine of ten, but about one magnetic run in fifty ended in another state."}, "notes": ["A learned potential took the relaxation's first steps, and DFT finished it. No distortion of lower symmetry was looked for, except any that an order of spins or orbitals brings, so the crystal may be unstable against one.", "The values with spin–orbit coupling rest on a further run, with no atom moved. All the others leave it out.", "The hull is built from a list of measured and predicted phases of these elements, in the same method. Most of those were relaxed by a learned potential and then loosely by DFT, which in a few left the potential's cell as it was.", "In our tests the cohesive energies of 22 transition metals missed by 0.4 eV per atom on average, and a compound carries its elements' errors in proportion.", "The states at the Fermi level are averaged over about 0.1 eV.", "A label such as Au1 counts that element's sites, in the structure's order.", "The formation energy is relative to fcc Ag and fcc Au."], "structure": {"origin_choice": 2, "cell": {"a": 4.125, "c": 24.537}, "sites": [["Ag", "8e", 0, 0.25, 0.2914], ["Au", "8e", 0, 0.25, 0.1245], ["Au", "8e", 0, 0.25, 0.7915]], "relaxed_in": "r²SCAN", "before_relaxation": {"source": "a calculated one from the Alexandria database", "space_group": "I4_1/amd", "origin_choice": 2, "cell": {"a": 4.214, "c": 24.251}, "sites": [["Ag", "8e", 0, 0.25, 0.2916], ["Au", "8e", 0, 0.25, 0.1249], ["Au", "8e", 0, 0.25, 0.7915]]}}, "values": {"formation_energy_eV_per_atom": -0.065, "energy_above_hull_meV_per_atom": 1, "cohesive_energy_eV_per_atom": 3.3, "band_gap_eV": 0.0, "states_at_fermi_level_per_eV_per_atom": 0.27, "unenhanced_sommerfeld_coefficient_mJ_per_K2_per_mol_of_atoms": 0.64, "density_g_per_cm3": 15.96, "volume_Å3_per_atom": 17.4, "magnetic_order": "none", "formation_energy_with_spin_orbit_eV_per_atom": -0.063, "band_gap_with_spin_orbit_eV": 0.0, "states_at_fermi_level_with_spin_orbit_per_eV_per_atom": 0.28, "dimensions_of_bonding": 3, "is_polar": false, "nearest_neighbours_Å": {"Ag–Ag": 2.89, "Ag–Au": 2.9, "Au–Au": 2.9}, "neighbours": {"Ag": "2 Ag at 2.89 Å and 10 Au (4 at 2.90 and 6 at 2.92 Å) [cuboctahedron]", "Au1": "8 Au (2 at 2.90 and 6 at 2.92 Å) and 4 Ag (2 at 2.90 and 2 at 2.92 Å) [cuboctahedron]", "Au2": "6 Ag (2 at 2.90 and 4 at 2.92 Å) and 6 Au (4 at 2.90 and 2 at 2.92 Å) [cuboctahedron]"}, "lowest_mixture_of_other_formulas": [{"formula": "Ag2Au3", "space_group": "P4/m", "share_of_atoms": 0.556, "formation_energy_eV_per_atom": -0.071, "structure_is_from": "OQMD"}, {"formula": "AgAu3", "space_group": "Pm-3m", "share_of_atoms": 0.444, "formation_energy_eV_per_atom": -0.06, "structure_is_from": "the Materials Project"}], "energy_above_that_mixture_meV_per_atom": 1}, "notes_on_the_results": {"notes": ["Another structure of this formula, one from Alexandria in space group Immm, lies 3 meV per atom above the crystal, which counts as a tie, and has nearly the same volume.", "No lower state came from starting with parallel spins."]}, "run_times": {"relaxation_and_ground_state": ["The learned potential PET-MAD, first guess at the structure, which DFT may not use (12 atoms): 10 s on 4 vCPUs (AMD EPYC).", "r²SCAN single point, 5 runs (12 atoms): from 13 s (144 k-points, light settings) to 36 s (576 k-points) on 4 vCPUs (Intel Xeon), summing to 1.8 min.", "r²SCAN relaxation (12 atoms, 243 k-points, 5 steps): 11 s on 16 vCPUs (Intel Xeon).", "r²SCAN single point with band energies (12 atoms, 200 k-points, bands at 106 k-points): 19 s on 16 vCPUs (Intel Xeon).", "r²SCAN single point with density of states (12 atoms, 147 k-points, 1,176-point k-mesh for the density of states): 6 s on 16 vCPUs (AMD EPYC).", "r²SCAN+SOC single point with density of states (12 atoms, 147 k-points, 1,176-point k-mesh for the density of states): 62 s on 16 vCPUs (Intel Xeon).", "Together these used 34 vCPU-minutes."]}}